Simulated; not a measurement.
{"formula": "C34H26F2N10O4Pd", "space_group": "P-1", "property": "orbital make-up of the electronic states", "method": {"name": "r²SCAN+rVV10, with Löwdin's projections of the states", "program": "our DFT code", "known_error": "In our tests on 61 crystals, our DFT code and VASP agreed within 0.05 eV on a centre and 1 point on a share nine times in ten, but another choice of orbitals often changes a share by 10 to 60% of itself, and typically moves a centre by 0.1 eV, or by 0.3 for an early metal's d and 0.7 for a metal's p."}, "notes": ["Our DFT code projects the states on free atoms' orbitals, made orthogonal by Löwdin's method, and our own script averages over energy, so counts and shares are approximate.", "A shell's centre is the mean energy of the middle 80% of its filled states, over all its element's atoms, and its marks are the means around their 10% and 90% points. Its count includes its share of the bonds, so a formally empty shell has one too.", "Energies are from the valence-band top, and states are counted down to −12 eV. A shell may have gaps between its marks, so its centre is a mean and needn't be a level. Weight in a distant band can pull a mark far out, and the centre too.", "The shares of the highest filled and the lowest empty state are means over any states that are degenerate with them. Those within 0.3 eV can differ, since a flatter band nearby can outweigh that state.", "The rest of the states lies in shells that aren't named, such as most elements' outer s, or in no orbital, as between the atoms. Most metals' empty p shells aren't projected on, so their neighbours' counts and shares take in part of that weight."], "caution": "Some of these results are doubtful; see the notes after them.", "structure": {"cell": {"a": 8.669, "b": 9.611, "c": 10.413, "alpha": 108.02, "beta": 92.27, "gamma": 109.44}, "sites": [["Pd", "1a", 0, 0, 0], ["C", "2i", 0.0894, 0.062, 0.2956], ["C", "2i", 0.1153, 0.5662, 0.6784], ["C", "2i", 0.1581, 0.8607, 0.1533], ["C", "2i", 0.1384, 0.4495, 0.5734], ["C", "2i", 0.1612, 0.0499, 0.4108], ["C", "2i", 0.2322, 0.8423, 0.264], ["C", "2i", 0.2214, 0.7237, 0.7207], ["C", "2i", 0.2348, 0.9389, 0.3952], ["C", "2i", 0.2735, 0.4891, 0.5068], ["C", "2i", 0.2894, 0.3227, 0.1156], ["C", "2i", 0.3496, 0.2147, 0.0282], ["C", "2i", 0.357, 0.7609, 0.6516], ["C", "2i", 0.3825, 0.645, 0.5463], ["C", "2i", 0.3933, 0.4744, 0.1854], ["C", "2i", 0.3775, 0.5839, 0.9154], ["C", "2i", 0.4403, 0.4785, 0.8307], ["C", "2i", 0.4814, 0.7362, 0.9853], ["O", "2i", 0.1851, 0.2797, 0.7694], ["O", "2i", 0.396, 0.225, 0.6951], ["N", "2i", 0.0891, 0.9697, 0.169], ["N", "2i", 0.1784, 0.8293, 0.8238], ["N", "2i", 0.2372, 0.0656, 0.9606], ["N", "2i", 0.2903, 0.9667, 0.8737], ["N", "2i", 0.3342, 0.3188, 0.7613], ["H", "2i", 0.0302, 0.1463, 0.3013], ["H", "2i", 0.05, 0.3305, 0.5462], ["H", "2i", 0.1527, 0.7892, 0.0485], ["H", "2i", 0.1597, 0.1262, 0.5116], ["H", "2i", 0.1592, 0.2854, 0.1262], ["H", "2i", 0.2892, 0.755, 0.2468], ["H", "2i", 0.2932, 0.9287, 0.4841], ["H", "2i", 0.2478, 0.5432, 0.9257], ["H", "2i", 0.2932, 0.3996, 0.4231], ["H", "2i", 0.3473, 0.5568, 0.2524], ["H", "2i", 0.4401, 0.8823, 0.6821], ["H", "2i", 0.436, 0.82, 0.0513], ["H", "2i", 0.4864, 0.6765, 0.4929], ["F", "2i", 0.0147, 0.4733, 0.2558]], "relaxed_in": "r²SCAN+rVV10", "starting_structure": "a measured one from the Crystallography Open Database"}, "values": {"filled_shells": {"Pd 4d": {"electrons_per_atom": 8.7, "centre_eV": -2.22, "lower_mark_eV": -6.0, "upper_mark_eV": -0.7}, "C 2p": {"electrons_per_atom": 2.7, "centre_eV": -5.54, "lower_mark_eV": -10.0, "upper_mark_eV": -1.9}, "O 2p": {"electrons_per_atom": 4.4, "centre_eV": -4.11, "lower_mark_eV": -8.9, "upper_mark_eV": -1.9}, "N 2p": {"electrons_per_atom": 2.9, "centre_eV": -5.66, "lower_mark_eV": -9.1, "upper_mark_eV": -1.0}, "H 1s": {"electrons_per_atom": 0.7, "centre_eV": -6.57, "lower_mark_eV": -10.3, "upper_mark_eV": -4.0}, "F 2p": {"electrons_per_atom": 5.2, "centre_eV": -6.57, "lower_mark_eV": -9.8, "upper_mark_eV": -3.8}}, "shares_within_0.3_eV_of_the_valence_band_top_percent": {"C 2p": 48, "N 2p": 39, "O 2p": 5, "Pd 4d": 5, "F 2p": 2, "the rest": 2}, "shares_within_0.3_eV_of_the_conduction_band_bottom_percent": {"N 2p": 33, "C 2p": 32, "O 2p": 31, "the rest": 3}, "shares_of_the_highest_filled_state_percent": {"C 2p": 49, "N 2p": 38, "Pd 4d": 6, "O 2p": 4, "F 2p": 1, "the rest": 2}, "shares_of_the_lowest_empty_state_percent": {"N 2p": 33, "O 2p": 32, "C 2p": 32, "the rest": 3}}, "ground_state": {"method": "r²SCAN+rVV10", "program": "our DFT code", "energy_above_hull_meV_per_atom": 377, "magnetic_order": "none"}, "notes_on_the_results": {"notes": ["What a shell has below the lowest energy that is counted, as in the 2s bands of N, O and F, is left out, so its count can be short. That limit may run through a band here, so the marks and centres of H 1s may depend on it.", "The remaining notes are on the crystal's structure and ground state.", "The crystal's relaxation moved far from the starting structure.", "Its volume ends 7% smaller than in the measured structure from which it began. The calculation leaves out thermal and zero-point expansion.", "In our tests on crystals of molecules, so narrow a gap in r²SCAN+rVV10 was typically 25 to 40% narrower than HSE06's."]}, "run_times": {"this_property": ["Our DFT code, r²SCAN+rVV10 single point with density of states (77 atoms, 3×3×3 k-mesh, 294-point k-mesh for the density of states): 7.8 min on 16 vCPUs (Intel Xeon)."]}}